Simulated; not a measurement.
{"formula": "SrLa5F17", "space_group": "P1", "property": "second-order optical susceptibility", "method": {"name": "r²SCAN perturbation theory to third order, for the electrons at low frequency with the ions held", "program": "The DFT code, with our own scripts for the figures over directions", "known_error": "In our tests on 17 crystals with gaps over 1.5 eV in r²SCAN, a main entry was typically 15% from the one measured with infrared light and at worst 3 times it, in NaNO₂, and small entries were far rougher."}, "notes": ["The response has local fields but no excitons, and keeps r²SCAN's own gap, which is about 7.0 eV on its k-mesh, though a mesh can miss the band edges.", "d is half of χ⁽²⁾, in Voigt's notation with x along a and z along c. Symmetry, and Kleinman's at low frequency, gives the entries that aren't listed, and all change sign in the inverted crystal.", "A powder's d is Kurtz and Perry's root mean square over orientations, which ignores phase matching. The largest d is a size, without its sign.", "Miller's ratio is the powder's d over the cube of the mean linear susceptibility.", "A direction in square brackets is a lattice vector's.", "The remaining notes are on the crystal's structure and ground state.", "The gap of a halide in r²SCAN is typically 25 to 35% too narrow, by our tests."], "caution": "The crystal's structure or ground state is in some doubt; see the notes after the results.", "structure": {"cell": {"a": 7.118, "b": 7.215, "c": 7.342, "alpha": 89.28, "beta": 89.6, "gamma": 60.61}, "sites": [["Sr", "1a", 0.0011, 0.009, -0.0025], ["La", "1a", 0.3438, 0.3278, 0.0323], ["La", "1a", 0.3442, 0.0101, 0.5267], ["La", "1a", 0.6478, 0.3584, 0.5311], ["La", "1a", 0.6794, 0.6729, 0.0323], ["La", "1a", 0.9943, 0.6639, 0.5312], ["F", "1a", 0.0257, 1.0074, 0.6452], ["F", "1a", 0.0276, 0.6378, 0.2016], ["F", "1a", 0.2601, 1.0301, 0.2131], ["F", "1a", 0.299, 0.3774, 0.6947], ["F", "1a", 0.3167, 0.6861, 0.4738], ["F", "1a", 0.3693, 0.3096, 0.3607], ["F", "1a", 0.3497, 0.6587, 0.9999], ["F", "1a", 0.383, 0.0038, 0.8597], ["F", "1a", 0.6571, 0.646, 0.6958], ["F", "1a", 0.6643, 0.0032, 0.1074], ["F", "1a", 0.7062, 0.3468, 0.2072], ["F", "1a", 0.6618, 0.2883, 0.8516], ["F", "1a", 0.6568, 0.7094, 0.3614], ["F", "1a", 0.6809, 0.009, 0.5483], ["F", "1a", 0.9437, 0.7316, 0.8485], ["F", "1a", 0.9955, 0.3384, 0.4886], ["F", "1a", 1.0035, 0.3519, -0.0401]], "relaxed_in": "r²SCAN", "starting_structure": "a calculated one from the Materials Project"}, "values": {"powder_d_pm_per_V": 0.16, "largest_d_with_pump_and_harmonic_polarised_alike_pm_per_V": 0.26, "light_polarised_for_that_d": "along [1 0 −1]", "d_pm_per_V": {"d32": 0.19, "d31": -0.15, "d33": -0.14, "d12": 0.05, "d13": 0.04, "d23": -0.02, "d22": 0.01, "d14": 0.01, "d11": 0.01, "d16": 0.0}, "refractive_indices_for_light_polarised": {"at θ = 62° from z and φ = −93° from x": 1.619, "at θ = 34° from z and φ = 125° from x": 1.622, "at θ = 72° from z and φ = 6° from x": 1.628}, "miller_ratio_pm_per_V": 0.037}, "ground_state": {"method": "r²SCAN", "program": "dft", "energy_above_hull_meV_per_atom": 28, "magnetic_order": "none"}, "notes_on_the_results": {"notes": ["The remaining notes are on the crystal's structure and ground state.", "The crystal's relaxation moved far from the starting structure."]}, "run_times": {"this_property": ["r²SCAN DFPT Raman tensors and χ⁽²⁾ with their ground state (23 atoms, 3×3×3 k-mesh, further k-points of its own for the field's response): 77 s on 16 vCPUs (AMD EPYC)."]}}